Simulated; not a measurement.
{"formula": "CuGaCrO4", "space_group": "C222_1", "property": "relaxed structure and formation energy", "method": {"name": "r²SCAN+U (U = 3 eV on Cu and 1 eV on Cr)", "program": "dft", "known_error": "On oxides, oxysalts and halides of mono- and divalent Cu in our tests, each left out of the fit of its elements' energies, it missed measured formation enthalpies by 0.02 eV per atom on average. Its competing phases and elements may have used any of our builds. Put on one zero, their energies agreed within 0.13 meV per atom in nine of ten, but about one magnetic run in fifty ended in another state."}, "notes": ["A learned potential took the relaxation's first steps, and DFT finished it. No distortion of lower symmetry was looked for, except any that an order of spins or orbitals brings, so the crystal may be unstable against one.", "The hull is built from a list of measured and predicted phases of these elements, in the same method. Most of those were relaxed by a learned potential and then loosely by DFT, which in a few left the potential's cell as it was.", "The energies of the metals with a U, and of O₂, F₂ and Cl₂, each have a shift that is fitted to measured formation enthalpies.", "A label such as Ga1 counts that element's sites, in the structure's order.", "The formation energy is relative to Cu's fitted energy, α-Ga, Cr's fitted energy and O₂'s fitted energy.", "Our list of phases has no other structure of this formula, so none was compared.", "In our tests on ten oxides and oxychlorides of divalent Cu, the gap in r²SCAN with a U missed measured ones by 0.4 eV on average, and was from 1.0 too narrow to 0.4 too wide.", "r²SCAN+U can choose the wrong magnetic order, or give one to a crystal that really has none.", "With a U, an order of the d orbitals can distort a crystal far more than it really does."], "caution": "Some of these results are doubtful; see the notes after them.", "structure": {"cell": {"a": 8.125, "b": 8.561, "c": 8.22}, "sites": [["Cu", "8c", 0.1218, 0.1236, 0.1231], ["Ga", "4a", 0.7561, 0, 0], ["Ga", "4b", 0, 0.7381, 0.25], ["Cr", "8c", 0.1271, 0.3752, 0.3737], ["O", "8c", 0.1173, 0.1389, 0.374], ["O", "8c", 0.1179, 0.3875, 0.1357], ["O", "8c", 0.132, 0.1374, 0.8779], ["O", "8c", 0.1344, 0.3888, 0.6166]], "relaxed_in": "r²SCAN+U (U = 3 eV on Cu and 1 eV on Cr)", "before_relaxation": {"source": "a calculated one from the Open Quantum Materials Database", "space_group": "P4_122", "cell": {"a": 5.82, "c": 8.454}, "sites": [["Cu", "4a", 0, 0.2426, 0], ["Ga", "4c", 0.2505, 0.2505, 0.375], ["Cr", "4b", 0.5, 0.245, 0], ["O", "8d", 0.0149, 0.2538, 0.7435], ["O", "8d", 0.254, 0.4878, 0.9903]]}}, "values": {"formation_energy_eV_per_atom": -1.845, "energy_above_hull_meV_per_atom": 13, "band_gap_eV": 1.74, "gap_is_direct": false, "least_direct_gap_eV": 1.91, "density_g_per_cm3": 5.79, "volume_Å3_per_atom": 10.21, "magnetic_order": "antiferromagnetic", "kind_of_order_is_decided_in_this_method": true, "net_moment_μB_per_formula_unit": 0.0, "dimensions_of_bonding": 3, "is_polar": false, "nearest_neighbours_Å": {"Ga–O": 1.84, "Cu–O": 1.95, "Cr–O": 1.96}, "neighbours": {"Cu": "6 O at 1.95 to 2.26 Å [CuO₆ octahedron, uneven bonds, angles 84 to 96°]", "Ga1 and Ga2": "4 O at 1.84 to 1.89 Å [GaO₄ tetrahedron, angles 105 to 114°]", "Cr": "6 O (2 at 1.96, 2 at 2.00 and 2 at 2.02 Å) [CrO₆ octahedron, angles 84 to 94°]", "O1 and O3": "1 Ga at 1.84 to 1.88 Å, 2 Cu at 1.95 to 2.24 Å and 1 Cr at 1.96 to 2.02 Å", "O2": "1 Ga at 1.85 Å, 2 Cr at 1.96 and 2.00 Å and 1 Cu at 2.26 Å", "O4": "1 Ga at 1.89 Å, 1 Cu at 1.98 Å and 2 Cr at 2.00 and 2.02 Å"}, "shortest_distances_of_other_pairs_Å": {"Cu–Cu": 2.88, "Cu–Cr": 2.89, "Cr–Cr": 2.9, "Cu–Ga": 3.31, "Ga–Cr": 3.4, "Ga–Ga": 3.57}, "lowest_mixture_of_other_formulas": [{"formula": "Cr2O3", "space_group": "R-3c", "share_of_atoms": 0.357, "formation_energy_eV_per_atom": -2.375, "structure_is_from": "the Materials Project"}, {"formula": "Ga2O3", "space_group": "C2/m", "share_of_atoms": 0.357, "formation_energy_eV_per_atom": -2.176, "structure_is_from": "the Materials Project"}, {"formula": "CuO", "space_group": "C2/c", "share_of_atoms": 0.286, "formation_energy_eV_per_atom": -0.813, "structure_is_from": "the Materials Project"}], "energy_above_that_mixture_meV_per_atom": 13}, "notes_on_the_results": {"notes": ["The crystal's relaxation began in space group P4_122 with 28 atoms in the primitive cell, and didn't keep that symmetry.", "Through its 6 O, Cu shares edges with 2 Cu and 4 Cr, and corners with 6 Ga. Through its 4 O, each Ga shares corners with 6 Cu and 6 Cr. Through its 6 O, Cr shares edges with 4 Cu and 2 Cr, and corners with 6 Ga.", "Occupations of the d shells' natural orbitals, out of 1 for each spin, with U = 1 eV on Cr and 3 eV on Cu: Cu, majority 1.00 × 3, 0.99 × 2 and minority 1.00 × 3, 0.99, 0.31; Cr, majority 0.98 × 3, 0.31, 0.29 and minority 0.24, 0.23, 0.09 × 2, 0.08.", "The electrons with a U may settle in several states, and this is the lowest that a search found in this cell. The orbitals with a U have less symmetry than the starting structure, and the atoms were free to follow.", "The band gap is indirect, from Γ to the zone-boundary point k = (0, 1, 0). The least direct gap lies at a point near k = (0.08, 0.33, 0.02). Here k is in the reciprocal axes of the conventional cell."]}, "run_times": {"relaxation_and_ground_state": ["The learned potential PET-OMat, first guess at the structure, which DFT may not use (28 atoms): 9 s on 4 vCPUs (Intel Xeon).", "r²SCAN+U single point, 9 runs (28 atoms): from 17 s (36 k-points, light settings) to 35 s (32 k-points, spin-polarised, light settings) on 4 vCPUs (AMD EPYC), summing to 4.1 min.", "r²SCAN+U single point, 40 runs (spin-polarised): from 14 s (56 atoms, 16 k-points, light settings) to 11 min (56 atoms, 96 k-points) on 16 vCPUs, summing to 30 min.", "r²SCAN+U search for the lowest filling of the orbitals, 2 runs (28 atoms, 8 k-points, spin-polarised, light settings): 3.1 to 5.5 min each on 4 vCPUs (AMD EPYC).", "r²SCAN+U search for the lowest filling of the orbitals (56 atoms, 4 k-points, spin-polarised, light settings): 36 s on 16 vCPUs (AMD EPYC).", "r²SCAN+U relaxation, 8 runs (spin-polarised): from 26 s (28 atoms, 36 k-points, 7 steps) to 2.9 min (56 atoms, 3×3×3 k-mesh, 7 steps) on 16 vCPUs (AMD EPYC), summing to 10 min.", "r²SCAN+U single point with band energies, 3 runs (28 atoms, 150 k-points, spin-polarised): from 87 s (bands at 15 k-points) to 2.2 min (bands at 131 k-points) on 16 vCPUs (AMD EPYC), summing to 5.4 min.", "Together these used 13 vCPU-hours."]}}